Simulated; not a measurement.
{"formula": "RhPt3Zn", "space_group": "Cmcm", "property": "electric field gradients and quadrupole couplings", "method": {"name": "r²SCAN", "program": "dft", "known_error": "These runs use's own PAW data, which differ from the ground state's."}, "notes": ["The gradients are for atoms at rest. Vzz is the tensor's principal value of largest size. A coupling is the size of eQVzz/h, for the isotope's tabulated quadrupole moment Q (Stone, IAEA, INDC(NDS)-0833, 2021). A site's number counts its element's sites in the structure's order.", "Spin–orbit coupling is left out, which can move the gradients at and beside Pt. In our tests it moved some heavy elements' by next to nothing, and Bi's in Bi₂Se₃ by over half."], "caution": "Some of these results are doubtful; see the notes after them.", "values": {"sites": {"Rh": {"Vzz_1e21_V_per_m2": -1.12, "asymmetry": 0.59}, "Pt1": {"Vzz_1e21_V_per_m2": 3.02, "asymmetry": 0.16, "Vzz_axis": "along b"}, "Pt2": {"Vzz_1e21_V_per_m2": 5.41, "asymmetry": 0.36, "Vzz_axis": "along b"}, "Pt3": {"Vzz_1e21_V_per_m2": -3.65, "asymmetry": 0.4, "Vzz_axis": "along c"}, "Zn": {"Vzz_1e21_V_per_m2": -0.81, "asymmetry": 0.48, "isotope": "67Zn", "quadrupole_coupling_size_MHz": 2.38, "highest_NQR_line_MHz": 0.684}}}, "structure": {"cell": {"a": 3.865, "b": 19.476, "c": 3.874}, "sites": [["Rh", "4c", 0, 0.1514, 0.25], ["Pt", "4c", 0, 0.5545, 0.25], ["Pt", "4c", 0, 0.7484, 0.25], ["Pt", "4c", 0, 0.9483, 0.25], ["Zn", "4c", 0, 0.3505, 0.25]], "relaxed_in": "r²SCAN", "starting_structure": "a calculated one from the Alexandria database"}, "ground_state": {"method": "r²SCAN", "program": "dft", "energy_above_hull_meV_per_atom": 26, "magnetic_order": "none"}, "notes_on_the_results": {"notes": ["At Pt3, a coarser mesh of k-points changes the gradient by 5%.", "By Löwdin's projections in the DFT code, Pt1's d orbitals hold 9.00 electrons, and dxy + dx²−y² − (dxz + dyz)/2 − dz² is −0.05, with z along the axis of Vzz; Pt2's d orbitals hold 9.04 electrons, and dxy + dx²−y² − (dxz + dyz)/2 − dz² is −0.06, with z along the axis of Vzz; Pt3's d orbitals hold 9.00 electrons, and dxy + dx²−y² − (dxz + dyz)/2 − dz² is +0.09, with z along the axis of Vzz. These counts move charge from anions to cations, so they compare only between sites with like neighbours, and to about 0.03 electron. A positive imbalance makes Vzz more positive, but uneven p orbitals, which aren't counted, often outweigh it.", "The gradient at Pt1, Pt2 and Pt3 is what is left of large parts that cancel.", "At Rh and Zn, a coarser mesh of k-points may change the gradient by up to a quarter, or by 0.04 × 10²¹ V/m² where it is small.", "We haven't compared a gradient at Pt1, Pt2 and Pt3 with measurement, so the known error doesn't cover it."]}, "run_times": {"this_property": ["r²SCAN single point with electric field gradients (10 atoms, 2,700 k-points): 40 s on 16 vCPUs (Intel Xeon).", "r²SCAN single point with electric field gradients on a coarser k-mesh as a check (10 atoms, 1,512 k-points): 45 s on 4 vCPUs (Intel Xeon).", "r²SCAN single point (10 atoms, 640 k-points): 39 s on 4 vCPUs (AMD EPYC).", "Together these used 16 vCPU-minutes."]}}